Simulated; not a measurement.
{"formula": "Ca2Mn(AsO4)2·2H2O", "space_group": "P2_1/c", "property": "relaxed structure and formation energy", "method": {"name": "r²SCAN+U (U = 1.7 eV on Mn)", "program": "dft", "known_error": "On oxides and halides with a U in our tests, it missed measured formation enthalpies by 0.03 eV per atom and volumes by 1% on average. Its competing phases and elements may have used any of our builds. Put on one zero, their energies agreed within 0.13 meV per atom in nine of ten, but about one magnetic run in fifty ended in another state."}, "notes": ["A learned potential took the relaxation's first steps, and DFT finished it. No distortion of lower symmetry was looked for, except any that an order of spins or orbitals brings, so the crystal may be unstable against one.", "The hull is built from a list of measured and predicted phases of these elements, in the same method. Most of those were relaxed by a learned potential and then loosely by DFT, which in a few left the potential's cell as it was.", "The energies of the metals with a U, and of O₂, F₂ and Cl₂, each have a shift that is fitted to measured formation enthalpies.", "The formation energy leaves out zero-point energy, which matters with so much hydrogen.", "A label such as H1 counts that element's sites, in the structure's order.", "Our list of phases has no other structure of this formula, so none was compared.", "Its gap is called direct or indirect in the zone of the magnetic cell, which is twice as large as the crystal's primitive cell and folds its bands.", "In our tests on oxides of divalent Mn or Ni, the gap in r²SCAN with a U was mostly too narrow, by up to 1.8 eV.", "r²SCAN+U can choose the wrong magnetic order, or give one to a crystal that really has none."], "values": {"formation_energy_eV_per_atom": -1.97, "energy_above_hull_meV_per_atom": 0, "band_gap_eV": 3.16, "gap_is_direct": true, "least_direct_gap_eV": 3.16, "density_g_per_cm3": 3.62, "volume_Å3_per_atom": 10.85, "magnetic_order": "antiferromagnetic", "kind_of_order_is_decided_in_this_method": true, "net_moment_μB_per_formula_unit": 0.0, "dimensions_of_bonding": 3, "is_polar": false, "nearest_neighbours_Å": {"H–O": 0.99, "As–O": 1.67, "Mn–O": 2.14, "Ca–O": 2.37}, "neighbours": {"Ca": "8 O (7 at 2.37 to 2.52 and 1 at 2.96 Å) [1 more O at 3.45 Å]", "Mn": "6 O (2 at 2.14, 2 at 2.17 and 2 at 2.27 Å) [MnO₆ octahedron, angles 82 to 98°]", "H1 and H2": "1 O at 0.99 to 1.01 Å, facing 1 O at 1.54 to 1.73 Å (O–H···O 160 to 161°)", "As": "4 O (1 at 1.67, 2 at 1.70 and 1 at 1.71 Å) [AsO₄ tetrahedron, angles 102 to 115°]", "O1": "1 H at 1.54 Å (bonded to another atom), 1 As at 1.67 Å and 1 Ca at 2.37 Å", "O2": "2 H at 0.99 and 1.01 Å (102° apart), 1 Mn at 2.17 Å and 1 Ca at 2.41 Å", "O3": "1 As at 1.71 Å, 1 Mn at 2.14 Å (As–O–Mn 130°) and 2 Ca at 2.43 and 2.96 Å", "O4": "1 As at 1.70 Å, 1 Mn at 2.27 Å and 2 Ca at 2.49 and 2.52 Å", "O5": "1 As at 1.70 Å and 2 Ca at 2.46 and 2.51 Å"}, "shortest_distances_of_other_pairs_Å": {"Ca–As": 3.16, "Ca–Mn": 3.55}, "lowest_mixture_of_other_formulas": [{"formula": "Ca5(AsO4)3(OH)", "space_group": "P6_3", "share_of_atoms": 0.463, "formation_energy_eV_per_atom": -2.561, "structure_is_from": "the Materials Project"}, {"formula": "Mn5(HAsO4)2(AsO4)2·4H2O", "space_group": "C2/c", "share_of_atoms": 0.41, "formation_energy_eV_per_atom": -1.536, "structure_is_from": "the Materials Project"}, {"formula": "H2O", "space_group": "Cmc2_1", "share_of_atoms": 0.126, "formation_energy_eV_per_atom": -1.094, "structure_is_from": "the Materials Project"}], "energy_above_that_mixture_meV_per_atom": -15}, "measured": ["Measured: density 3.67 g/cm³ (brandtite)."], "structure": {"cell": {"a": 5.887, "b": 12.954, "c": 5.689, "beta": 108.2}, "sites": [["Ca", "4e", 0.4314, 0.1187, 0.7536], ["Mn", "2a", 0, 0, 0], ["H", "4e", 0.1067, 0.2111, 0.994], ["H", "4e", 0.3141, 0.1564, 0.1928], ["As", "4e", 0.2241, 0.622, 0.0746], ["O", "4e", 0.0492, 0.1731, 0.4988], ["O", "4e", 0.1963, 0.1435, 0.0283], ["O", "4e", 0.2461, 0.5357, 0.8563], ["O", "4e", 0.2905, 0.5559, 0.3468], ["O", "4e", 0.4446, 0.7075, 0.0801]], "relaxed_in": "r²SCAN+U (U = 1.7 eV on Mn)", "before_relaxation": {"source": "a calculated one from the Materials Project", "space_group": "P2_1/c", "cell": {"a": 5.955, "b": 13.167, "c": 5.792, "beta": 108.13}, "sites": [["Ca", "4e", 0.4313, 0.12, 0.7584], ["Mn", "2a", 0, 0, 0], ["H", "4e", 0.1061, 0.2104, 0.9986], ["H", "4e", 0.3162, 0.1559, 0.1949], ["As", "4e", 0.2239, 0.6221, 0.0713], ["O", "4e", 0.0502, 0.1748, 0.5021], ["O", "4e", 0.1963, 0.1431, 0.0317], ["O", "4e", 0.2473, 0.5381, 0.8487], ["O", "4e", 0.2883, 0.5543, 0.3418], ["O", "4e", 0.4502, 0.7066, 0.0826]]}}, "notes_on_the_results": {"notes": ["Through its 8 O, Ca shares edges with 2 Ca, 2 Mn and 2 As, and corners with 2 Ca, 1 Mn and 3 As. Through its 6 O, Mn shares edges with 4 Ca, and corners with 2 Ca and 4 As. Through its 4 O, As shares edges with 2 Ca, and corners with 3 Ca and 2 Mn.", "The formation energy is relative to fcc Ca, Mn's fitted energy, H₂ molecules, black As (not its usual form) and O₂'s fitted energy.", "The relaxed crystal is itself among the listed phases, one from the Materials Project, and the Materials Project or the COD lists a sample in its space group.", "Occupations of the d shells' natural orbitals, out of 1 for each spin, with U = 1.7 eV on Mn: Mn, majority 1.00 × 3, 0.99 × 2 and minority 0.09, 0.08, 0.03, 0.02 × 2."]}, "run_times": {"relaxation_and_ground_state": ["The learned potential PET-OMat, first guess at the structure, which DFT may not use (38 atoms): 11 s on 4 vCPUs (AMD EPYC).", "r²SCAN+U single point, 17 runs (spin-polarised): from 11 s (38 atoms, 24 k-points, light settings) to 98 s (76 atoms, 63 k-points) on 16 vCPUs (AMD EPYC), summing to 8.2 min.", "r²SCAN+U relaxation (38 atoms, 24 k-points, spin-polarised, 7 steps): 36 s on 16 vCPUs (AMD EPYC).", "r²SCAN+U single point with band energies, 2 runs (76 atoms, 63 k-points, spin-polarised): 1.9 min (bands at 15 k-points) and 3.9 min (bands at 63 k-points) on 16 vCPUs (AMD EPYC).", "Together these used 3.9 vCPU-hours."]}}